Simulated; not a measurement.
{"formula": "La4CoGe", "space_group": "C2/c", "property": "orbital make-up of the electronic states", "method": {"name": "r²SCAN, with Löwdin's projections of the states", "program": "our DFT code", "known_error": "In our tests on 61 crystals, our DFT code and VASP agreed within 0.05 eV on a centre and 1 point on a share nine times in ten, but another choice of orbitals often changes a share by 10 to 60% of itself, and typically moves a centre by 0.1 eV, or by 0.3 for an early metal's d and 0.7 for a metal's p."}, "notes": ["Our DFT code projects the states on free atoms' orbitals, made orthogonal by Löwdin's method, and our own script averages over energy, so counts and shares are approximate.", "The remaining notes are on the crystal's structure and ground state.", "r²SCAN puts the magnetic metals Cr, Fe and Co too low in energy beside many of their compounds, so one that has been made can seem unstable, most of all where that element is among its competing phases.", "r²SCAN can give a metal moments that are too large, or that the real one lacks, and can choose the wrong order."], "values": {"filled_shells": null, "shares_at_the_fermi_level_percent": null}, "structure": {"cell": {"a": 9.047, "b": 14.326, "c": 6.501, "beta": 122.83}, "sites": [["La", "8f", 0.1205, 0.1889, 0.0845], ["La", "8f", 0.2303, 0.4419, 0.3169], ["Co", "4e", 0, 0.0123, 0.25], ["Ge", "4e", 0, 0.6238, 0.25]], "relaxed_in": "r²SCAN", "starting_structure": "a calculated one from the Alexandria database"}, "ground_state": {"method": "r²SCAN", "program": "our DFT code", "energy_above_hull_meV_per_atom": 80, "magnetic_order": "ferromagnetic"}, "notes_on_the_results": {"notes": ["A run for this analysis departs from the ground state's: a moment differs by 0.76 μB. So one of the two isn't converged, or they are in different states. For that reason its figures, which follow, don't count as the crystal's values. Filled states per atom, of the shells that this analysis covers, with their centre, and in brackets their mean energies around the 10% and the 90% mark: La 5d, 2.3 electrons at −1.47 eV (−3.65 to −0.27); La 4f, 0.2 electrons at −1.21 eV (−2.40 to −0.21); Co 3d, 7.9 electrons at −1.74 eV (−2.46 to −0.95); Ge 4s, 1.4 electrons at −7.95 eV (−8.07 to −7.24); Ge 4p, 2.9 electrons at −1.80 eV (−2.67 to −0.78). Energies are from the Fermi level, and states are counted down to −12 eV, or −17 for La 5d, Ge 4s and Ge 4p. A shell may have gaps between its marks, and a little weight in a distant band can pull either one far out. The d shell of La is wide enough to take in part of its neighbours' states, so its count can be too high. The f shell of La is empty in the free atom, so what is counted in it is mixed in from other states, and depends much on the projection.", "A run for this analysis departs from the ground state's: a moment differs by 0.76 μB. So one of the two isn't converged, or they are in different states. For that reason its figures, which follow, don't count as the crystal's values. States at the Fermi level, per eV and per atom of each element: La 5d 0.632, La 4f 0.065, Co 3d 0.345, Ge 4s 0.023 and Ge 4p 0.221. So the states there are 65% La 5d, 7% La 4f, 9% Co 3d, 1% Ge 4s, 6% Ge 4p and 14% in other orbitals. The d shell of La is wide enough to take in part of its neighbours' states, so its share can be too high. The f shell of La is empty in the free atom, so its share depends much on the projection. All the states, of both spins, per eV and atom: 0.651 at the Fermi level. Below it they average 0.863 over 0.3 eV and 1.060 over 1.5 eV, and above it 0.813 and 1.232. Within 1.5 eV of the Fermi level, and averaged over about 0.1 eV, that density is highest (1.84) at the lower end of that range. It is lowest (0.65) at the Fermi level."]}, "run_times": {"this_property": ["Our DFT code, r²SCAN single point with density of states, 2 runs (12 atoms, 12×12×12 k-mesh for the density of states, spin-polarised): 4.3 min (6×6×6 k-mesh) and 10 min (9×9×9 k-mesh) on 16 vCPUs (AMD EPYC)."]}}